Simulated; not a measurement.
{"formula": "Zr6N", "space_group": "P-31m", "property": "Bader charges", "method": {"name": "r²SCAN, with Bader's analysis of the density", "program": "our DFT code", "known_error": "In our tests on over 100 crystals, our DFT code's and VASP's mean charges of an element differed by 0.01 e in the median, and by about 0.3 e at most, in perchlorates, where our DFT code's match a calculation with all the electrons."}, "notes": ["A Bader charge is not an oxidation state: in a salt it's usually smaller, and in an alloy it also counts how the atoms share the space.", "Our own script averages the atoms' charges, and gives any maximum of the density on a bond between two like atoms of a non-metal or metalloid to those atoms.", "Electrons between the atoms, as in an electride, count as an atom's unless the density has a maximum there."], "values": {"mean_charges_e": {"Zr": 0.33, "N": -1.96}, "mean_basin_volumes_Å3": {"Zr": 22.2, "N": 11.9}}, "structure": {"cell": {"a": 5.686, "c": 5.177}, "sites": [["Zr", "6k", 0.3255, 0, 0.2494], ["N", "1a", 0, 0, 0]], "relaxed_in": "r²SCAN", "starting_structure": "a calculated one, made by putting other elements into a structure from the Materials Project or the Crystallography Open Database and relaxing it with the learned potential PET-OMat"}, "ground_state": {"method": "r²SCAN", "program": "our DFT code", "energy_above_hull_meV_per_atom": 18, "magnetic_order": "none"}, "run_times": {"this_property": ["Our DFT code, r²SCAN single point with Bader charges (7 atoms, 768 k-points): 23 s on 4 vCPUs (AMD EPYC)."]}}